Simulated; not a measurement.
{"formula": "YMgSn2", "space_group": "I-42m", "property": "electric field gradients and quadrupole couplings", "method": {"name": "r²SCAN", "program": "dft", "known_error": "In our tests on 74 crystals, 83 quadrupole couplings of various elements lay typically 10% from the measured ones, and within 25% four times in five, though small ones can be far off."}, "notes": ["The gradients are for atoms at rest. Vzz is the tensor's principal value of largest size. A coupling is the size of eQVzz/h, for the isotope's tabulated quadrupole moment Q (Stone, IAEA, INDC(NDS)-0833, 2021). A site's number counts its element's sites in the structure's order.", "Spin–orbit coupling is left out, which can move the gradients at and beside Sn. In our tests it moved some heavy elements' by next to nothing, and Bi's in Bi₂Se₃ by over half."], "caution": "Some of these results are doubtful; see the notes after them.", "values": {"sites": {"Y1": {"Vzz_1e21_V_per_m2": 1.51, "asymmetry": 0.0}, "Y2": {"Vzz_1e21_V_per_m2": -4.31, "asymmetry": 0.56}, "Mg": {"Vzz_1e21_V_per_m2": 0.77, "asymmetry": 0.23, "Vzz_axis": "at 72° to its shortest bond (to Sn)", "isotope": "25Mg", "quadrupole_coupling_size_MHz": 3.71, "highest_NQR_line_MHz": 1.1}, "Sn1": {"Vzz_1e21_V_per_m2": 23.3, "asymmetry": 0.97}, "Sn2": {"Vzz_1e21_V_per_m2": -8.43, "asymmetry": 0.29}}}, "structure": {"cell": {"a": 8.18, "c": 11.952}, "sites": [["Y", "4d", 0, 0.5, 0.25], ["Y", "4e", 0, 0, 0.1565], ["Mg", "8i", 0.1653, 0.1653, 0.3931], ["Sn", "8f", 0.3198, 0, 0], ["Sn", "8i", 0.1942, 0.1942, 0.661]], "relaxed_in": "r²SCAN", "starting_structure": "a calculated one from the Open Quantum Materials Database"}, "ground_state": {"method": "r²SCAN", "program": "dft", "energy_above_hull_meV_per_atom": 0, "magnetic_order": "none"}, "notes_on_the_results": {"notes": ["At Y1, Y2, Sn1 and Sn2, a coarser mesh of k-points may change the gradient by up to a quarter, or by 0.04 × 10²¹ V/m² where it is small.", "Where the asymmetry is near 1, Vzz's sign and axis say little.", "The remaining notes are on the crystal's structure and ground state.", "Learned potentials relaxed some other structures of this formula and put them higher, and DFT didn't calculate them, so one may still be lower."]}, "run_times": {"this_property": ["r²SCAN single point with electric field gradients (16 atoms, 8×8×8 k-mesh): 33 s on 16 vCPUs (AMD EPYC).", "r²SCAN single point with electric field gradients (16 atoms, 6×6×6 k-mesh): 56 s on 4 vCPUs (AMD EPYC).", "Together these used 13 vCPU-minutes."]}}